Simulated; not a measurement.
{"series": "exchange with a surface group, as the face changes (reaction: CH₄(g) + H* → CH₃* + H₂(g); crystal: 4H-SiC; cover of the other sites: H)", "what_changes": "the face", "about": "These values are gathered from the members' own records, and the series may have further members that aren't given here. A pair of members is compared in the methods that have both. The methods disagree on it if two put it in opposite orders, each by more than any stated margin, and it's otherwise too close to tell if one is within that margin. Signs are counted likewise. A percentage is null where the mean size is within the margin. Agreement between methods doesn't show that they're right.", "quantities": [{"quantity": "the adsorption energy, in eV", "methods_and_checks": ["Plane-wave PAW DFT on slabs in VASP 6.6.1, with no zero-point terms. A learned potential proposed the structures, r²SCAN+rVV10 converged them, and any other method is a single point on those. This sort of step hasn't been checked against measurements. Where 17 of our saddles' energies from the gas were set against experiments, mostly for small molecules on silicon and metals, r²SCAN+rVV10 was off by 0.38 eV on average (70% of their mean size), and too low in 16. On the same structures the error was 0.30 eV (55%) in rev-vdW-DF2, 0.28 eV (51%) in RPBE. These checks, and any counts of repeated searches, are from calculations in our DFT code, another code. On our DFT code's structures for 81 cases, VASP's barriers and energies differed from that code's by a mean 0.016 eV in r²SCAN+rVV10 (1.4% of their mean size), by 0.009 eV or less in HSE06-D3(BJ) and RPBE (under 1%), and by 0.031 eV in rev-vdW-DF2 (3%). In the 38 quickest of 64 cases that were repeated whole, r²SCAN+rVV10's values differed by a median 0.013 eV (1%). But three of those searches ended with another path or site, and had values up to fourfold, or 1.5 eV, apart. RPBE has no dispersion term, so can put a state that dispersion binds, as it does a large adsorbed molecule, far too high. The methods' agreement is therefore also counted without it. A value “on a cluster” is a hybrid's on the slab, corrected to the named method on a cluster that is cut from it, and so isn't independent of that hybrid's."], "members": [{"member": "(000-1), at a surface C atom", "r²SCAN+rVV10": -0.11, "CCSD(T) on a cluster": -0.13, "HSE06-D3(BJ)": -0.14, "rev-vdW-DF2": -0.12, "RPBE": 0.05, "ωB97M-V on a cluster": -0.13}, {"member": "(11-20), at a surface Si atom", "r²SCAN+rVV10": -0.13, "CCSD(T) on a cluster": -0.15, "HSE06-D3(BJ)": -0.16, "rev-vdW-DF2": -0.13, "RPBE": 0.07, "ωB97M-V on a cluster": -0.15}], "agreement": {"margin": 0.03, "all methods but CCSD(T) on a cluster and RPBE and ωB97M-V on a cluster": {"on_each_member's_sign": {"agree": 2, "disagree": 0}, "on_each_pair's_order": {"agree": 0, "disagree": 0, "too_close_to_tell": 1}}, "all methods": {"on_each_member's_sign": {"agree": 0, "disagree": 2}, "on_each_pair's_order": {"agree": 0, "disagree": 0, "too_close_to_tell": 1}}, "HSE06-D3(BJ) against r²SCAN+rVV10": {"on_each_member's_sign": {"agree": 2, "disagree": 0}, "on_each_pair's_order": {"agree": 0, "disagree": 0, "too_close_to_tell": 1}, "mean_difference": -0.03, "mean_absolute_difference_as_percent_of_the_mean_size": 25.0, "mean_absolute_difference_in_changes_between_members_as_percent_of_their_mean_size": null}, "rev-vdW-DF2 against r²SCAN+rVV10": {"on_each_member's_sign": {"agree": 2, "disagree": 0}, "on_each_pair's_order": {"agree": 0, "disagree": 0, "too_close_to_tell": 1}, "mean_difference": -0.005, "mean_absolute_difference_as_percent_of_the_mean_size": 4.2, "mean_absolute_difference_in_changes_between_members_as_percent_of_their_mean_size": null}, "CCSD(T) on a cluster against r²SCAN+rVV10": {"on_each_member's_sign": {"agree": 2, "disagree": 0}, "on_each_pair's_order": {"agree": 0, "disagree": 0, "too_close_to_tell": 1}, "mean_difference": -0.02, "mean_absolute_difference_as_percent_of_the_mean_size": 16.7, "mean_absolute_difference_in_changes_between_members_as_percent_of_their_mean_size": null}, "RPBE against r²SCAN+rVV10": {"on_each_member's_sign": {"agree": 0, "disagree": 2}, "on_each_pair's_order": {"agree": 0, "disagree": 0, "too_close_to_tell": 1}, "mean_difference": 0.18, "mean_absolute_difference_as_percent_of_the_mean_size": 150.0, "mean_absolute_difference_in_changes_between_members_as_percent_of_their_mean_size": null}, "ωB97M-V on a cluster against r²SCAN+rVV10": {"on_each_member's_sign": {"agree": 2, "disagree": 0}, "on_each_pair's_order": {"agree": 0, "disagree": 0, "too_close_to_tell": 1}, "mean_difference": -0.02, "mean_absolute_difference_as_percent_of_the_mean_size": 16.7, "mean_absolute_difference_in_changes_between_members_as_percent_of_their_mean_size": null}}}, {"quantity": "the reaction energy, in eV", "methods_and_checks": ["Plane-wave PAW DFT on slabs in VASP 6.6.1, with no zero-point terms. A learned potential proposed the structures, r²SCAN+rVV10 converged them, and any other method is a single point on those. This sort of step hasn't been checked against measurements. Where 17 of our saddles' energies from the gas were set against experiments, mostly for small molecules on silicon and metals, r²SCAN+rVV10 was off by 0.38 eV on average (70% of their mean size), and too low in 16. On the same structures the error was 0.30 eV (55%) in rev-vdW-DF2, 0.28 eV (51%) in RPBE. These checks, and any counts of repeated searches, are from calculations in our DFT code, another code. On our DFT code's structures for 81 cases, VASP's barriers and energies differed from that code's by a mean 0.016 eV in r²SCAN+rVV10 (1.4% of their mean size), by 0.009 eV or less in HSE06-D3(BJ) and RPBE (under 1%), and by 0.031 eV in rev-vdW-DF2 (3%). In the 38 quickest of 64 cases that were repeated whole, r²SCAN+rVV10's values differed by a median 0.013 eV (1%). But three of those searches ended with another path or site, and had values up to fourfold, or 1.5 eV, apart. RPBE has no dispersion term, so can put a state that dispersion binds, as it does a large adsorbed molecule, far too high. The methods' agreement is therefore also counted without it. A value “on a cluster” is a hybrid's on the slab, corrected to the named method on a cluster that is cut from it, and so isn't independent of that hybrid's."], "members": [{"member": "(000-1), at a surface C atom", "r²SCAN+rVV10": 0.81, "CCSD(T) on a cluster": 0.77, "HSE06-D3(BJ)": 0.8, "rev-vdW-DF2": 0.67, "RPBE": 1.11, "ωB97M-V on a cluster": 0.79}, {"member": "(11-20), at a surface Si atom", "r²SCAN+rVV10": 0.3, "CCSD(T) on a cluster": 0.28, "HSE06-D3(BJ)": 0.3, "rev-vdW-DF2": 0.27, "RPBE": 0.63, "ωB97M-V on a cluster": 0.28}], "agreement": {"margin": 0.03, "all methods but CCSD(T) on a cluster and RPBE and ωB97M-V on a cluster": {"on_each_member's_sign": {"agree": 2, "disagree": 0}, "on_each_pair's_order": {"agree": 1, "disagree": 0}}, "all methods": {"on_each_member's_sign": {"agree": 2, "disagree": 0}, "on_each_pair's_order": {"agree": 1, "disagree": 0}}, "HSE06-D3(BJ) against r²SCAN+rVV10": {"on_each_member's_sign": {"agree": 2, "disagree": 0}, "on_each_pair's_order": {"agree": 1, "disagree": 0}, "mean_difference": -0.005, "mean_absolute_difference_as_percent_of_the_mean_size": 0.9, "mean_absolute_difference_in_changes_between_members_as_percent_of_their_mean_size": 2.0}, "rev-vdW-DF2 against r²SCAN+rVV10": {"on_each_member's_sign": {"agree": 2, "disagree": 0}, "on_each_pair's_order": {"agree": 1, "disagree": 0}, "mean_difference": -0.085, "mean_absolute_difference_as_percent_of_the_mean_size": 15.3, "mean_absolute_difference_in_changes_between_members_as_percent_of_their_mean_size": 21.6}, "CCSD(T) on a cluster against r²SCAN+rVV10": {"on_each_member's_sign": {"agree": 2, "disagree": 0}, "on_each_pair's_order": {"agree": 1, "disagree": 0}, "mean_difference": -0.03, "mean_absolute_difference_as_percent_of_the_mean_size": 5.4, "mean_absolute_difference_in_changes_between_members_as_percent_of_their_mean_size": 3.9}, "RPBE against r²SCAN+rVV10": {"on_each_member's_sign": {"agree": 2, "disagree": 0}, "on_each_pair's_order": {"agree": 1, "disagree": 0}, "mean_difference": 0.315, "mean_absolute_difference_as_percent_of_the_mean_size": 56.8, "mean_absolute_difference_in_changes_between_members_as_percent_of_their_mean_size": 5.9}, "ωB97M-V on a cluster against r²SCAN+rVV10": {"on_each_member's_sign": {"agree": 2, "disagree": 0}, "on_each_pair's_order": {"agree": 1, "disagree": 0}, "mean_difference": -0.02, "mean_absolute_difference_as_percent_of_the_mean_size": 3.6, "mean_absolute_difference_in_changes_between_members_as_percent_of_their_mean_size": 0.0}}}]}